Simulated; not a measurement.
{"formula": "La6Ru2Ga", "space_group": "C2/m", "property": "plasma frequency and Fermi velocity", "method": {"name": "r²SCAN", "program": "Our DFT code and BoltzTraP2 26.3.1", "known_error": "In our tests on 28 metals, its plasma frequencies missed the measured ones by 13% in the median and were mostly too high, most of all in the magnets Fe and FeSn, at 1.7 and 2.6 times the measured."}, "notes": ["BoltzTraP2 interpolated the bands from 1713 irreducible k-points. The sums over the Fermi surface are at 300 K, without spin–orbit coupling. The plasma frequency is Drude's, unscreened. All electrons are taken to have one mean free path λ, which isn't calculated. Correlations that make electrons heavier are left out."], "structure": {"cell": {"a": 10.462, "b": 5.287, "c": 9.271, "beta": 98.23}, "sites": [["La", "4i", 0.0633, 0, 0.3428], ["La", "4i", 0.3104, 0, 0.887], ["La", "4i", 0.3785, 0, 0.3376], ["Ru", "4i", 0.2772, 0, 0.6204], ["Ga", "2a", 0, 0, 0]], "relaxed_in": "r²SCAN", "starting_structure": "a calculated one from the Alexandria database"}, "values": {"plasma_frequency_eV": 3.07, "rms_fermi_velocity_1e5_m_per_s": 3.26, "resistivity_times_mean_free_path_1e-16_ohm_m2": 17.9, "lowest_plasma_frequency_eV": 2.85, "highest_plasma_frequency_eV": 3.27, "resistivity_times_mean_free_path_along_best_axis_1e-16_ohm_m2": 16.0, "resistivity_times_mean_free_path_along_worst_axis_1e-16_ohm_m2": 21.0}, "ground_state": {"method": "r²SCAN", "program": "our DFT code", "energy_above_hull_meV_per_atom": 70, "magnetic_order": "none"}, "repeats": [{"of": "a sum over the Fermi surface", "report": ["Fermi surface at 300 K, on the structure that our DFT code relaxed, by BoltzTraP2 on VASP's bands in r²SCAN without spin–orbit coupling.", "The plasma frequency is 3.32 eV at 11° from [10−1], 3.10 along b and 2.89 at 4° from [101], with a root mean square of 3.11. The root-mean-square velocity is 3.29 × 10⁵ m/s. On its own k-mesh and at 300 K, this sum has 0.96 states per eV and atom at the Fermi level.", "With one mean free path for all electrons, the resistivity times that path is 15.7 × 10⁻¹⁶ Ω m² at 5° from [10−1], 17.4 along b and 20.6 along [101], with a harmonic mean of 17.7.", "Each run chooses its own uniform k-mesh, which here has 18,816 points, so part of any difference from another run may be the mesh's."], "run_times": {"this_calculation": ["BoltzTraP2, band interpolation and Boltzmann transport, 4 runs (9 atoms, 7 bands): from 2 s (86 irreducible k-points) to 12 s (1,713 irreducible k-points) on 4 vCPUs, summing to 21 s.", "BoltzTraP2, band interpolation and Boltzmann transport (9 atoms, 7 bands, 4,838 irreducible k-points): 2.0 min on 32 vCPUs (AMD EPYC)."]}}], "notes_on_the_results": {"notes": ["The plasma frequency is 3.27 eV at 9° from [10−1], 3.09 along b and 2.85 at 2° from [101], with a root mean square of 3.07. On their own k-mesh, these sums have 0.96 states per eV and atom at the Fermi level.", "The resistivity times λ is 16.0 × 10⁻¹⁶ Ω m² at 3° from [10−1], 17.5 along b and 21.0 at 4° from [101], with a harmonic mean of 17.9."]}, "run_times": {"this_property": ["Our DFT code, r²SCAN single point with band energies, 7 runs (9 atoms, 180 k-points): from 14 s (bands at 86 k-points) to 61 s (bands at 1,713 k-points) on 16 vCPUs (AMD EPYC), summing to 3.5 min.", "BoltzTraP2, band interpolation and Boltzmann transport, 4 runs (9 atoms, 7 bands): from 3 s (86 irreducible k-points) to 13 s (1,713 irreducible k-points) on 4 vCPUs (AMD EPYC), summing to 22 s.", "Together these used 57 vCPU-minutes."]}}